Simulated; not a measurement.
{"formula": "Rb2ZrF6", "space_group": "P-3m1", "property": "relaxed structure and ground state", "method": {"name": "optB86b-vdW", "program": "VASP 6.6.1", "in_general": "The crystal is relaxed with density functional theory in VASP, a plane-wave PAW code, using optB86b-vdW, a nonlocal van der Waals functional, with spin. DFT starts from a learned potential's guess (PET-MAD or PET-OMat) where that lies near the starting structure, and from the starting structure too where the guess goes far. A few collinear magnetic orders are tried wherever a moment survives, and the relaxation keeps the starting symmetry unless such an order lowers it. All this is at 0 K, for perfectly ordered crystals, without zero-point energy, spin–orbit coupling or a Hubbard U. VASP gives the energies, forces and stresses, and our own optimiser moves the atoms and the cell, with the stress corrected for the finite cutoff."}, "values": {"volume_Å3_per_atom": 17.21, "density_g_per_cm3": 4.03, "formation_energy_eV_per_atom": -3.558, "band_gap_eV": 6.91, "least_direct_gap_eV": 6.91, "magnetic_order": "none"}, "structure": {"cell": {"a": 6.121, "c": 4.775}, "sites": [["Rb", "2d", "1/3", "2/3", 0.2984], ["Zr", "1a", 0, 0, 0], ["F", "6i", 0.1598, 0.8402, 0.7687]], "relaxed_in": "optB86b-vdW", "starting_structure": "a measured one from the Crystallography Open Database", "before_relaxation": {"space_group": "P-3m1", "cell": {"a": 6.16, "c": 4.82}, "sites": [["Rb", "2d", "1/3", "2/3", 0.309], ["Zr", "1a", 0, 0, 0], ["F", "6i", 0.167, 0.833, 0.794]]}}, "measured": ["Measured at an unlisted temperature: a = 6.160 Å and c = 4.820 Å (Bode and Teufer, Zeitschrift für anorganische und allgemeine Chemie 283, 18, 1956; COD 1534286). The relaxed volume is 2.2% smaller. In the measured cell, the relaxed fractional coordinates put every atom within 0.15 Å of its measured place."], "notes_on_the_results": {"notes": ["Relaxed Rb₂ZrF₆: space group P-3m1, 9 atoms in the primitive cell, 17.21 Å³ per atom, 4.03 g/cm³", "Neighbours: Rb has 12 F (3 at 2.90, 6 at 3.08 and 3 at 3.13 Å) [RbF₁₂ anticuboctahedron]. Zr has 6 F at 2.02 Å [ZrF₆ octahedron, angles 87 to 93°]. F has 1 Zr at 2.02 Å and 4 Rb (1 at 2.90, 2 at 3.08 and 1 at 3.13 Å). The shortest Rb–Zr distance is 3.81 Å.", "Formation energy: −3.558 eV per atom, from bcc Rb (space group Im-3m), hcp Zr (space group P6_3/mmc) and F₂ molecules.", "Magnetism: no moments survive from a start with parallel spins.", "Band gap (optB86b-vdW): 6.91 eV, direct, at Γ. The valence bands are as high at a point near k = (0, 0.26, 0.33), to within 0.01 eV. Here k is in the reciprocal axes of the conventional cell."]}, "run_times": {"this_calculation": ["VASP, optB86b-vdW single point, 2 runs (9 atoms): 48 s (36 k-points, spin-polarised, light settings) and 55 s (175 k-points) on 16 vCPUs (AMD EPYC).", "The learned potential PET-OMat, finite-difference Hessian to precondition DFT's relaxation (9 atoms): 8 s on 4 vCPUs (AMD EPYC).", "VASP, optB86b-vdW relaxation (9 atoms, 36 k-points, 3 steps): 87 s on 16 vCPUs (Intel Xeon).", "VASP, optB86b-vdW single point with band energies (9 atoms, 80 k-points, bands at 84 k-points): 86 s on 16 vCPUs (AMD EPYC).", "Together these used 74 vCPU-minutes."]}}